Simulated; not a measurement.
{"formula": "Mg2(PO4)Cl", "space_group": "Pna2_1", "property": "spin–orbit splittings at the band edges", "method": {"name": "r²SCAN with spin–orbit coupling", "program": "dft", "known_error": "In our tests on 11 semiconductors with no atom heavier than tellurium, r²SCAN's split-off energies were typically 5% under the measured ones (in Carrier and Wei, arXiv:cond-mat/0403409), while its gaps are usually too narrow, and its spin splittings have had only one test against measurement (Sakano et al., arXiv:1205.3005)."}, "notes": ["The bands, and so the gap, were made self-consistent with spin–orbit coupling, with no atom moved.", "Coordinates of k are in the reciprocal axes of the conventional cell.", "The remaining notes are on the crystal's structure and ground state.", "The gap in r²SCAN is typically 20 to 30% too narrow, by our tests."], "values": {"r²SCAN_gap_without_the_coupling_eV": 6.03, "r²SCAN_gap_with_the_coupling_eV": 6.03, "valence_top_at": "near k = (0.33, 0.5, 0.25)", "conduction_bottom_at": "Γ", "valence_spin_splitting_meV": 1, "conduction_spin_splitting_meV": 0, "conduction_spin_splitting_coefficient_α_eV_Å": "under 0.05"}, "structure": {"cell": {"a": 10.961, "b": 7.913, "c": 4.812}, "sites": [["Mg", "4a", 0.1213, 0.0978, 0], ["Mg", "4a", 0.1276, 0.6644, 0.007], ["P", "4a", 0.167, 0.88, 0.4516], ["O", "4a", 0.0425, 0.8781, 0.2945], ["O", "4a", 0.1521, 0.8808, 0.7679], ["O", "4a", 0.2305, 0.0405, 0.3457], ["O", "4a", 0.2335, 0.7215, 0.3465], ["Cl", "4a", 0.0623, 0.3775, 0.2544]], "relaxed_in": "r²SCAN", "starting_structure": "a calculated one from the Materials Project"}, "ground_state": {"method": "r²SCAN", "program": "dft", "energy_above_hull_meV_per_atom": 3, "magnetic_order": "none"}, "notes_on_the_results": {"notes": ["Without the coupling, neither edge is a threefold level that lies clear of the other bands, so no split-off energy is given.", "Spins at the valence edge: the band's two branches lie 1.4 meV apart. The edge is a valley away from the k-points at which time reversal makes them meet, so it has no linear coefficient.", "Spins at the conduction edge: the band's two branches lie within 1 meV of each other. Near Γ they have no splitting that is linear in k, or one with a coefficient under 0.05 eV Å."]}, "run_times": {"this_property": ["r²SCAN+SOC single point with band energies (32 atoms, 45 k-points, with a search for the band edges over many further k-points): 3.1 min on 16 vCPUs (AMD EPYC)."]}}